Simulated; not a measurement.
{"formula": "Zr8Rh", "space_group": "I4/mmm", "property": "optical response and colour of a metal", "method": {"name": "r²SCAN", "program": "dft", "known_error": "In our tests on 21 metals, its reflectance near 633 nm missed the measured one by 4 percentage points in the median, but by 19 to 28 in copper, TiN and AuAl₂, and in an earlier test by 38 in VN."}, "notes": ["The spectrum is that of independent particles, without local fields or spin–orbit coupling. The free electrons' damping isn't calculated, but taken as 0.1 eV. The transitions between bands are smeared by 0.1 eV, and their lifetimes, which would smooth peaks and dips, are left out.", "A reflectance is a flat surface's at normal incidence, and the colour is that of its mirror reflection in daylight. They and ε are means over polarisations. The film is free-standing and has that mean ε, and the sunlight is AM1.5G. The sphere is far smaller than the wavelength, and a value for a range is a mean over photon energy.", "The lowest plasmon is taken as the first energy at which ε₁ rises through zero with an ε₂ under 2, or under 5 if that zero is sharp. The strongest peak of energy loss can lie far higher. Over 8 eV ε₁ often grazes zero, so the plasmon can be many eV wide, and another zero could have counted. Its energy hasn't been tested against measurement."], "values": {"unscreened_plasma_energy_of_free_electrons_eV": 4.16, "least_unscreened_plasma_energy_over_polarisations_eV": 3.12, "polarisation_of_plasmon_and_onset": "along c", "lowest_plasmon_eV": 16.36, "interband_onset_eV": null, "reflectance_percent": {"450 nm": 53, "550 nm": 53, "633 nm": 63, "650 nm": 64}, "permittivity_at_633_nm": {"ε1": -8.6, "ε2": 16}, "interband_ε2": {"0.5 eV": 108, "0.75 eV": 76, "1 eV": 51, "1.25 eV": 30, "1.5 eV": 24, "2 eV": 15, "3 eV": 13, "5 eV": 9.5}, "plasmonic_quality_−ε1/ε2_at_633_nm": 0.52, "colour_CIELAB": {"L*": 79, "a*": 5, "b*": 2, "C*": 5}, "sunlight_absorbed_by_an_opaque_piece_percent": 34, "daylight_through_a_10_nm_film_percent": 28, "width_of_hyperbolic_range_eV": 0.0, "absorption_of_a_small_sphere_in_water_um2_per_um3": {"400 to 700 nm": 17, "700 to 1350 nm": 4.0}, "mean_interband_ε2_from_800_to_2500_nm": 54}, "structure": {"cell": {"a": 10.842, "c": 3.31}, "sites": [["Zr", "8h", 0.3444, 0.3444, 0], ["Zr", "8i", 0.333, 0, 0], ["Rh", "2a", 0, 0, 0]], "relaxed_in": "r²SCAN", "starting_structure": "a calculated one from the Alexandria database"}, "ground_state": {"method": "r²SCAN", "program": "dft", "energy_above_hull_meV_per_atom": 101, "magnetic_order": "none"}, "notes_on_the_results": {"notes": ["The free electrons' plasma energy is 4.16 eV (3.1 across c and 5.7 along c). The plasmon is given for light polarised along c, where the crystal conducts best. With the transitions between bands, the lowest plasmon lies at 16.36 eV, where that polarisation's ε₁ rises through zero and ε₂, with the free electrons' part, is 0.62.", "For light polarised along c, the ε₂ of the transitions between bands is already over 1 at 0.3 eV, the lowest energy that is looked at, so no onset is given. A clear window, in which it stays under 1 just above the plasmon, is looked for only where the plasmon lies under 5 eV.", "The absorption of a small sphere of it in water has no strong, clear peak between 0.5 and 5 eV, but rises to 56 μm² per μm³ by 5 eV. The sphere's plasmon needs ε₁ near −3.5 and a small ε₂."]}, "run_times": {"this_property": ["r²SCAN single point with independent-particle optics (9 atoms, 375 k-points, 161 bands, k·p interpolation between the k-points): 85 s on 4 vCPUs (AMD EPYC)."]}}